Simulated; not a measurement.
{"formula": "InAlN2", "space_group": "Pmc2_1", "property": "point defect", "of": {"defect": "interstitial N"}, "method": {"name": "r²SCAN supercell at one k-point, searched from several starting structures in PBEsol, relaxed in VASP, given its energies by single points in our DFT code, corrected for its size, and set against HSE06's band edges", "program": "VASP 6.6.1 for the supercells' structures, with our DFT code for their energies, our DFT code for the band edges and the permittivity, and pydefect 0.10.1 for the correction", "known_error": "This sort of defect wasn't checked systematically, but donors' levels deeper than 0.1 eV were 0.4 eV from measured ones on average, and anion vacancies' 0.6 eV; formation energies were 0.5 eV off for Schottky and Frenkel pairs, nearly all in halides, and a like calculation of neutral oxygen vacancies was 0.8 eV off. All those tests but the oxygen vacancies' had VASP's energies for the supercells, and not our DFT code's. The cells weren't relaxed again in our DFT code, which would usually change the energies only slightly. A capture's relaxation and emission peak are more sensitive to that."}, "notes": ["Charges from +3 to −3 were calculated, in a supercell of 64 atoms whose images lie 10.3 Å apart. There, at one mean-value k-point, away from Γ, VASP relaxed 24 defect structures with PBEsol, and then, with r²SCAN, the best at each charge that the defect held. A relaxation stops, often at its first step in the second functional, once it is predicted to gain under 4 meV more in the first or 8 meV in the second, and that gain is counted. One that runs out of steps may have up to 50 meV left. The size correction (after Kumagai and Oba) uses a static permittivity of 9.6 to 11.0 by axis.", "The remaining notes are on the crystal's structure and ground state.", "The gap in r²SCAN is typically 20 to 30% too narrow, by our tests."], "caution": "Some of these results are doubtful; see the notes after them.", "values": {"host_band_gap_eV": 2.5, "stable_charges": [3, 2, 1, 0, -1], "further_charges_may_be_stable": true, "transition_levels": [{"charges": "+3/+2", "above_valence_band_eV": 0.02, "below_conduction_band_eV": 2.48}, {"charges": "+2/+1", "above_valence_band_eV": 0.58, "below_conduction_band_eV": 1.93}, {"charges": "+1/0", "above_valence_band_eV": 1.85, "below_conduction_band_eV": 0.65}, {"charges": "0/-1", "above_valence_band_eV": 2.39, "below_conduction_band_eV": 0.12}], "formation_energy_with_fermi_level_at_valence_band_top_eV": {"+3": 1.08, "+2": 1.1, "+1": 1.68, "0": 3.53, "-1": 5.92}, "formation_energy_with_fermi_level_in_mid_gap_eV": 2.93, "growth_for_these_energies": {"chemical_potentials_from_elements_at_0_K_eV": {"N": -0.2}, "in_equilibrium_with": ["the phases into which the crystal would decompose, in its place", "elemental In", "solid AlN from the Materials Project"]}, "unpaired_electrons": {"+3": 0, "+2": 1, "+1": 2, "0": 1, "-1": 0}, "capture_of_a_carrier": {"charge_before": 0, "captures": "hole", "zero_phonon_line_eV": 1.85, "relaxation_energy_eV": 0.91, "mean_phonon_energy_meV": null, "huang_rhys_factor": null, "classical_barrier_to_nonradiative_capture_eV": null, "emission_peak_if_radiative_eV": 0.94, "emission_width_at_300_K_eV": 0.69}}, "structure": {"cell": {"a": 3.294, "b": 5.771, "c": 5.372}, "sites": [["In", "2a", 0, 0.176, 0], ["Al", "2b", 0.5, 0.3394, 0.4984], ["N", "2a", 0, 0.1893, 0.5937], ["N", "2b", 0.5, 0.3659, 0.1484]], "relaxed_in": "r²SCAN", "starting_structure": "an ordered model of a disordered alloy, made by putting other elements into a structure from the Materials Project or the Crystallography Open Database and relaxing it with the learned potential PET-OMat"}, "ground_state": {"method": "r²SCAN", "program": "our DFT code", "energy_above_hull_meV_per_atom": 39, "magnetic_order": "none"}, "notes_on_the_results": {"notes": ["Aligned by the mean electrostatic potential, HSE06's valence-band top lies 0.58 eV below r²SCAN's, and its conduction-band bottom 0.13 eV above r²SCAN's, whose gap is 1.80 eV with the supercell's settings. Unless it is said below, a deep level stays put while those edges move, so its depth changes by that edge's shift.", "The formation energies and levels are from single points in our DFT code with r²SCAN, at the same k-point, on the structures that VASP relaxed: the perfect cell's and the defect's at charges of +3, +2, +1, 0, −1, −2 and −3. The elements' energies are our DFT code's too, as the chemical potentials are. The structures, the spins, the orbitals that decide which states count and the relaxation that follows a capture are VASP's. So are r²SCAN's own gap and band edges above.", "At a charge of −1, it has 1 N at 1.58 Å and 1 Al at 1.80 Å, and one N atom has moved 0.9 Å away from it. At a charge of 0, with one unpaired electron and 84% of the atoms' spin on two N, it has 1 N at 1.42 Å, and one N atom has moved 0.8 Å away from it. At a charge of +1, with two unpaired electrons and 85% of the atoms' spin on two N, it has 1 N at 1.31 Å. At a charge of +2, with one unpaired electron and 84% of the atoms' spin on two N, it has 1 N at 1.20 Å. At a charge of +3, it has 1 N at 1.14 Å.", "By these energies the crystal can't form from N₂ at 1000 K and 1 bar (−1.03 eV for N), so, of the growths that its competing phases allow, the one that needs the least of that gas is taken, whether or not it is the best. These energies put the crystal 39 meV per atom above its competing phases of other formulas, so it is taken as level with them, which narrows the chemical potentials' range or fixes them. From its element at 0 K, whatever else that would form, it costs 0.20 eV less.", "At a charge of 0 the defect can capture a hole from the valence-band top, which frees 1.85 eV. The atoms then move, and give 0.91 eV to phonons, so the emission peaks at 0.94 eV. Of that relaxation, 0.18 eV is the correction for the cell's size, mostly for the ions' polarisation beyond it. The motion and its forces are only those within the cell. By the forces that set off that motion, the phonons' mean energy is 90 meV, and so the Huang–Rhys factor is 10. That makes the band 0.67 eV wide at half its height in the cold, and 0.69 eV at 300 K. The two states' parabolas cross 0.24 eV up, which is the classical barrier to capture without light. Any error in HSE06's gap passes into these energies. The atoms' path between the two charges isn't known, so the phonons' energy, the Huang–Rhys factor and the barrier can't be trusted. In our tests in GaN, this method's emission peaks were 0.15 to 0.9 eV too low.", "That near the valence-band top, and at so high a charge, (+3/+2) may not lie in the gap at all, given the error of the correction for the cell's size. The search stops at a charge of +3, though the defect has more electrons to lose. So a level may be missing, and the formation energy too high where the Fermi level is low.", "With the Fermi level at the valence-band top, the formation energy is 10.29 eV at a charge of −2 and 13.66 eV at −3. By these runs those charges are never stable, and in a larger cell the defect may not keep them.", "The size correction reaches 2.0 eV, so the energy at a charge of +3 is less sure. The level (+3/+2) lies inside r²SCAN's own valence band, and would leave the gap if it moved with that edge to HSE06's. The level (+2/+1) lies inside r²SCAN's own valence band, and would leave the gap if it moved with that edge to HSE06's. The level (0/−1) lies inside r²SCAN's own conduction band, and would leave the gap if it moved with that edge to HSE06's. Each charge's spin was chosen in PBEsol, at a k-point that splits degenerate levels, so a higher one may be the true one. Only its likeliest places were calculated, so a lower one may have been missed. Only the nearest neighbours are listed, so longer bonds may be left out. HSE06 often makes so wide a gap too narrow, by a few tenths of an eV or, in the widest, by over 2 eV, so levels may lie further from one edge or both than is given, and one just inside the true gap may be missed. The edges' error also passes into the formation energies of charged states, and of those with a shallow or localised carrier.", "The remaining notes are on the crystal's structure and ground state.", "Another structure of this formula, one from the Materials Project in space group Pna2_1, lies 26 meV per atom below the crystal."]}, "run_times": {"this_property": ["Our DFT code, r²SCAN single point, 9 runs: from 6 s (8 atoms, 90 k-points) to 79 s (65 atoms, 1 k-point, spin-polarised) on 4 vCPUs, summing to 7.4 min.", "Our DFT code, HSE06 single point with band energies (8 atoms, 108 k-points, bands at 2 k-points): 31 s on 16 vCPUs (AMD EPYC).", "Our DFT code, r²SCAN single point with band energies (8 atoms, 250 k-points, bands at 4 k-points): 8 s on 4 vCPUs (AMD EPYC).", "Our DFT code, r²SCAN DFPT Γ-point phonons, permittivity and Born charges with their ground state (8 atoms, 144 k-points, further k-points of its own for the field's response): 22 s on 16 vCPUs (AMD EPYC).", "pydefect, finite-size charge corrections, 30 runs: 2 to 3 s each on 4 vCPUs (AMD EPYC), summing to 67 s.", "Its runs, timed or not, include those on the perfect crystal, and any on an element, but not those behind its hull of competing phases."]}}